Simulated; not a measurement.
{"film": "amorphous sp²-bonded BN", "guest": "Rh", "charge": "+1", "method": "Plane-wave PAW DFT in our DFT code, at Γ, in fixed periodic cells with one added atom of the guest. Many starts were proposed by a learned potential, and r²SCAN found every structure here, with a cutoff of 330 eV, coarse grids and a held total spin. Energies are single points at those structures, with a free spin and the program's search for lower electronic states, in r²SCAN, r²SCAN+rVV10 and PBEsol at 570 eV, and in HSE06 and DD-PBE0 at 510 eV. (The cutoffs are smooth, and the program's warnings quote their upper ends, 10% higher.) Another method may prefer another site, spin or path than r²SCAN's. DD-PBE0 is PBE0 with 1/ε∞ of exact exchange, here 0.27. A full shell with a wide gap was tested for a magnetic state only in r²SCAN. There is no spin–orbit coupling, and no thermal or zero-point term. A cell's highest filled and lowest empty Kohn–Sham levels are given where they lie at the guest, shifted for its images, which can put them outside the gap.", "cells": "The film is modelled by 5 periodic cells, with no surface, which were chosen from 12 for a low energy and a wide gap. Each was built from chosen groups, with no dangling bond, by Wooten, Winer and Weaire's bond switching on our own rough springs, at a chosen 2.1 g/cm³, so its chemistry is assumed, and a deposited film has more defects. The learned potential PET-MAD-S 1.6 then relaxed each, with or without a brief anneal, and kept whichever of 20 or more local disturbances lowered it, and r²SCAN+rVV10 relaxed it to zero stress. This record uses 3 of them.", "check_against_measurements": "This film and charge haven't been checked. In the method's main check, which it missed, singly charged ions' barriers in SiO₂ and As₂Se₃ were about a quarter too low. Six looser comparisons were from 56% too low to 31% too high, and four disputed or doubtful measurements were missed by factors of 2 to 9.", "known_errors": "Cells' barriers scatter by a median 21% of their mean. A missed chain leaves a barrier too high, and a missed site too low. Searched twice as hard from another seed, 11 barriers under 2.8 eV moved by a mean of 7% (37% at worst). Higher ones are usually too high: 11 moved by a mean of 12% (39% at worst), mostly downwards. The RPA, at r²SCAN's structures, differed from 113 full shells' barriers by a mean of 4%, and VASP's r²SCAN from 14 barriers by 1%. In cells four times as large, 9 barriers at charge +1 moved by a mean of 1.4%, and 3 other saddles weren't found again. Real films have rarer and deeper traps, and other defects, than a few small cells do.", "film_alone": {"atoms_in_a_cell": {"B": 66, "N": 66}, "density_g_per_cm3": 2.14, "r²SCAN_permittivity_at_Γ_as_a_median_of_three_cells": {"static": 5.74, "optical": 3.69}, "gap_at_Γ_eV": {"r²SCAN": 2.53, "r²SCAN+rVV10": 2.5, "PBEsol": 1.99, "HSE06": 3.39, "DD-PBE0": 4.33}, "flaws_summed_over_these_cells": {"B with 4 bonds": 2}}, "definitions": "A cell's barrier is the highest top on the lowest chain of hops found that takes the guest from its lowest site to a site at least 10 Å away, and counts from the lowest site. The search, in r²SCAN, pulled the guest from the low sites in many directions, ran elastic bands between some of them, converged the saddles that mattered, and relaxed to both sides of each. The other methods were run only at the first site and r²SCAN's one or two highest tops, so they can miss their own highest. It's that atom's own barrier, with no field and no other defect. The charge is the whole cell's, and the barrier has no correction for its images. The film's strain energy is that of its atoms as they stand, with the guest taken away, over the untouched film. Its lasting change compares the last site with the first, each emptied and relaxed. Two of the film's atoms count as bonded up to 0.33 Å over their covalent radii's sum, unless both are Si, Ge, B or P and they share two or more N, O or C neighbours. A bond is listed as broken or made only if their distance also changes by over 0.5 Å, and a metal's contacts with metals, Si or Ge aren't listed.", "this_charge's_mean_energy_over_the_stablest_at_mid-gap_eV": {"HSE06": 0.0}, "mean_barrier_eV": {"r²SCAN": 2.91, "r²SCAN+rVV10": 2.91, "PBEsol": 2.8, "HSE06": 3.14, "DD-PBE0": 3.16}, "methods_spread_percent_of_r²SCAN's": 12, "methods_agree_on_the_cells'_order": true, "rates": {"about": "log₁₀ of the rate a second of such a move, from each method's mean barrier, with an assumed prefactor of 10¹³ a second, no field, and the film and the charge unchanged. An error of 0.2 eV is 1.5 powers of ten at 400 °C.", "100 °C": {"r²SCAN": -26.3, "r²SCAN+rVV10": -26.3, "PBEsol": -24.8, "HSE06": -29.4, "DD-PBE0": -29.7, "r²SCAN's_slowest_and_fastest_cells": [-30.4, -23.8]}, "400 °C": {"r²SCAN": -8.8, "r²SCAN+rVV10": -8.8, "PBEsol": -8.0, "HSE06": -10.5, "DD-PBE0": -10.7, "r²SCAN's_slowest_and_fastest_cells": [-11.1, -7.4]}}, "by_cell": {"cell 1": {"search": "8 paths that a learned potential proposed, 188 pulls (16 of them drawing together atoms of the film that had lost a bond) and 18 bands met 130 sites and 34 converged saddles, in 13,773 force calls, of which the last 7,428 gained little or nothing.", "barrier_eV": {"r²SCAN": 2.8, "r²SCAN+rVV10": 2.81, "PBEsol": 2.7, "HSE06": 3.04, "DD-PBE0": 3.05}, "r²SCAN": {"lowest_site": {"film's_bonds_changed": {"broken": {"B–N": 2}, "made": {"B–N": 4}}, "neighbours_Å": "N 1.97, N 2.04, B 2.05", "guest's_Bader_charge_e": 0.43, "cell's_moment_μB": 0, "lowest_empty_level": {"over_the_film's_valence_edge_eV": 0.51, "share_on_the_guest": 0.51}, "film's_strain_energy_eV": 2.81, "atoms_within_3.6_Å_of_the_guest_xyz": "N 1.54 0.30 1.19; N 0.85 -1.07 -1.51; B -0.82 -1.84 0.38; B 0.69 -0.14 -2.69; B 2.27 -1.38 -0.88; N -0.38 -2.86 -0.53; B 2.39 0.97 -1.42; B 0.42 -2.45 -1.59; B 2.32 1.54 0.97; B 2.45 -0.74 1.51; N 2.29 1.99 -0.41; N 1.42 1.09 -2.52; N -1.74 -2.21 1.39; N 2.37 -1.95 0.68; B -1.97 -1.06 2.31; N 3.18 -0.25 -1.20; N -1.00 -0.79 3.32; B 0.54 2.29 -2.71; N -2.97 -0.08 2.02"}, "highest_top": {"distance_from_the_lowest_site_Å": 6.8, "film's_bonds_changed_since_then": {"broken": {"B–N": 5}, "made": {"B–N": 3}}, "neighbours_Å": "B 1.99, N 2.06, B 2.10, N 2.16, B 2.31", "guest's_Bader_charge_e": 0.23, "cell's_moment_μB": 0.0, "guest's_Hirshfeld_moment_μB": 0.03, "lowest_empty_level": {"over_the_film's_valence_edge_eV": 0.05, "share_on_the_guest": 0.42}, "film's_strain_energy_eV": 3.28, "atoms_within_3.6_Å_of_the_guest_xyz": "B -0.39 1.81 -0.72; N -1.15 -1.70 0.11; B -1.16 -0.95 1.47; N -1.66 0.39 1.32; B 0.22 -2.27 -0.38; N 0.56 -1.85 -1.76; N 0.45 2.72 -0.02; B 1.81 2.16 0.09; N 2.30 1.37 -1.02; N -0.30 -1.26 2.60; N -1.18 1.91 -1.87; B 1.17 -1.18 2.56; B 1.66 1.19 -2.32; B -2.32 -1.92 -0.90; B -2.86 1.08 0.98; N 0.98 -3.27 0.31; B 1.78 -1.47 -2.53; N 1.70 0.08 3.00; N 1.96 -0.09 -2.99"}, "hops": [{"top_eV": 2.11, "neighbours_at_the_top_Å": "N 2.00, B 2.15, N 2.36, N 2.41, B 2.50", "next_site_eV": 0.79, "neighbours_there_Å": "B 2.01, N 2.10, N 2.12, N 2.13, N 2.28", "guest_moves_Å": 4.2, "film's_largest_move_Å": 1.5, "lesser_sites_passed": 2}, {"top_eV": 2.8, "neighbours_at_the_top_Å": "B 1.99, N 2.06, B 2.10, N 2.16, B 2.31", "next_site_eV": 1.15, "neighbours_there_Å": "N 1.99, N 2.09, B 2.11, N 2.11, N 2.16, B 2.18", "guest_moves_Å": 3.8, "film's_largest_move_Å": 0.3, "lesser_sites_passed": 2}, {"top_eV": 2.57, "neighbours_at_the_top_Å": "N 2.01, N 2.03, B 2.20, B 2.29, N 2.33, B 2.77, B 2.82", "next_site_eV": 0.02, "neighbours_there_Å": "N 1.98, B 2.03, N 2.17, N 2.22, N 2.33", "guest_moves_Å": 3.0, "film's_largest_move_Å": 1.2, "lesser_sites_passed": 2}, {"top_eV": 1.49, "neighbours_at_the_top_Å": "N 2.02, N 2.04, N 2.15, B 2.22, N 2.23, B 2.44", "next_site_eV": 0.88, "neighbours_there_Å": "N 2.02, N 2.12, N 2.14, N 2.15, B 2.18", "guest_moves_Å": 1.2, "film's_largest_move_Å": 1.1}, {"top_eV": 1.5, "neighbours_at_the_top_Å": "N 1.97, N 2.03, N 2.25, B 2.29, N 2.66", "next_site_eV": 0.56, "neighbours_there_Å": "N 1.96, N 2.12, N 2.14, B 2.16, N 2.19", "guest_moves_Å": 1.0, "film's_largest_move_Å": 0.5}, {"top_eV": 2.06, "neighbours_at_the_top_Å": "N 1.95, N 2.12, B 2.19, B 2.39, N 2.40", "next_site_eV": 1.86, "neighbours_there_Å": "N 2.01, N 2.15, B 2.16, N 2.39, B 2.41, B 2.42, N 2.43", "guest_moves_Å": 1.2, "film's_largest_move_Å": 0.4}], "film's_bonds_changed_at_the_end": {"broken": {"B–N": 3}, "made": {"B–N": 2}}, "lasting_change_in_the_film_eV": -2.05}}, "cell 2": {"search": "7 paths that a learned potential proposed, 427 pulls (5 of them drawing together atoms of the film that had lost a bond) and 13 bands met 160 sites and 55 converged saddles, in 21,778 force calls, of which the last 4,104 gained little or nothing. It had gone on from a lower site that was found after it first ended.", "barrier_eV": {"r²SCAN": 2.73, "r²SCAN+rVV10": 2.74, "PBEsol": 2.55, "HSE06": 2.91, "DD-PBE0": 2.95}, "r²SCAN": {"lowest_site": {"film's_bonds_changed": {"broken": {"B–N": 2}, "made": {"B–N": 3}}, "neighbours_Å": "N 2.06, B 2.12, N 2.12, N 2.14, N 2.26", "guest's_Bader_charge_e": 0.47, "cell's_moment_μB": 0, "highest_filled_level": {"over_the_film's_valence_edge_eV": 0.01, "share_on_the_guest": 0.71}, "film's_strain_energy_eV": -1.68, "atoms_within_3.6_Å_of_the_guest_xyz": "N 1.45 -0.83 1.19; B 0.18 1.23 -1.71; N 0.71 -0.10 -1.99; N -0.74 -0.46 1.95; N -1.24 1.34 -1.33; B 0.42 -1.37 1.93; B -2.05 0.11 -1.51; B 2.17 -0.17 -1.80; B -0.36 0.73 2.76; B -2.06 -1.07 2.02; B -0.03 -1.05 -2.93; N -0.49 2.14 2.37; N 0.96 2.38 -2.01; B 2.72 -1.32 1.51; N -3.27 -0.07 -0.84; N -1.84 -0.63 -2.80; N -0.46 -2.39 -2.42; N 2.79 -1.41 -1.49; B -3.43 0.62 0.44; N -3.09 -0.05 1.70; B -1.85 2.71 -1.35"}, "highest_top": {"distance_from_the_lowest_site_Å": 3.6, "film's_bonds_changed_since_then": {"broken": {"B–N": 1}}, "neighbours_Å": "B 2.04, N 2.06, B 2.23, N 2.23, B 2.31, B 2.37, N 2.39, N 2.43", "guest's_Bader_charge_e": 0.38, "cell's_moment_μB": 0.0, "guest's_Hirshfeld_moment_μB": 0.03, "highest_filled_level": {"over_the_film's_valence_edge_eV": 0.07, "share_on_the_guest": 0.47}, "lowest_empty_level": {"over_the_film's_valence_edge_eV": 1.0, "share_on_the_guest": 0.48}, "film's_strain_energy_eV": -1.36, "atoms_within_3.6_Å_of_the_guest_xyz": "B 0.68 1.50 1.20; N -0.59 1.87 0.63; B 0.19 0.00 -2.22; N -1.02 -0.81 -1.81; B -0.29 -0.44 2.25; B -0.64 -2.02 -1.05; N -1.64 0.06 1.74; N 0.59 1.37 -1.92; N 0.78 0.56 2.38; N 0.85 -2.26 -0.99; B -1.72 1.45 1.33; N 1.74 1.96 0.29; B 1.77 1.82 -1.12; B -2.38 -0.63 -2.19; N 1.02 -0.83 -3.07; B 1.51 -1.95 -2.32; B 1.59 -2.99 0.06; B -2.92 -0.58 1.64; N -0.35 -1.78 2.90; N -1.70 -2.93 -0.61; B -0.06 2.62 -2.26"}, "hops": [{"top_eV": 1.97, "top_is": "the highest point of a pull or a band, as no saddle converged", "neighbours_at_the_top_Å": "B 2.09, N 2.20, N 2.21, N 2.29, N 2.29", "next_site_eV": 0.66, "neighbours_there_Å": "N 2.09, N 2.10, N 2.10, B 2.17, B 2.18, N 2.19", "guest_moves_Å": 2.6, "film's_largest_move_Å": 0.6, "lesser_sites_passed": 1}, {"top_eV": 2.73, "neighbours_at_the_top_Å": "B 2.04, N 2.06, B 2.23, N 2.23, B 2.31, B 2.37, N 2.39, N 2.43", "next_site_eV": 1.89, "neighbours_there_Å": "N 2.07, B 2.10, N 2.14, B 2.17, B 2.29, N 2.29, B 2.29, N 2.34", "guest_moves_Å": 1.5, "film's_largest_move_Å": 1.0}, {"top_eV": 2.71, "neighbours_at_the_top_Å": "B 2.06, N 2.09, B 2.10, N 2.19, N 2.28, B 2.38, B 2.75", "next_site_eV": 1.8, "neighbours_there_Å": "N 2.05, B 2.24, N 2.29, N 2.30, B 2.33", "guest_moves_Å": 1.3, "film's_largest_move_Å": 1.0}, {"top_eV": 2.53, "neighbours_at_the_top_Å": "N 2.09, N 2.17, B 2.26, B 2.28, N 2.44, N 2.73, B 2.86", "next_site_eV": 1.1, "neighbours_there_Å": "N 2.12, N 2.17, B 2.24, N 2.27, N 2.67, B 2.77", "guest_moves_Å": 2.6, "film's_largest_move_Å": 0.4, "lesser_sites_passed": 3}, {"top_eV": 2.4, "neighbours_at_the_top_Å": "N 2.13, B 2.15, B 2.26, N 2.41, B 2.48", "next_site_eV": 1.29, "neighbours_there_Å": "N 2.03, B 2.19, N 2.20, N 2.30, B 2.38", "guest_moves_Å": 2.9, "film's_largest_move_Å": 0.8, "lesser_sites_passed": 3}, {"top_eV": 2.41, "neighbours_at_the_top_Å": "N 1.97, N 2.10, B 2.23, B 2.68, N 2.72", "next_site_eV": 1.41, "neighbours_there_Å": "N 2.07, N 2.10, N 2.20, B 2.23, N 2.27, B 2.42", "guest_moves_Å": 2.3, "film's_largest_move_Å": 0.7}], "film's_bonds_changed_at_the_end": {"broken": {"B–N": 1}, "made": {"B–N": 1}}, "lasting_change_in_the_film_eV": -0.17}}, "cell 3": {"search": "5 paths that a learned potential proposed, 360 pulls (26 of them drawing together atoms of the film that had lost a bond) and 13 bands met 145 sites and 54 converged saddles, in 20,622 force calls, of which the last 7,736 gained little or nothing.", "barrier_eV": {"r²SCAN": 3.22, "r²SCAN+rVV10": 3.19, "PBEsol": 3.14, "HSE06": 3.47, "DD-PBE0": 3.49}, "r²SCAN": {"lowest_site": {"film's_bonds_changed": {"broken": {"B–N": 3}, "made": {"B–N": 4}}, "neighbours_Å": "N 1.99, N 2.11, N 2.15, B 2.22, N 2.24, B 2.25", "guest's_Bader_charge_e": 0.52, "cell's_moment_μB": 0, "highest_filled_level": {"over_the_film's_valence_edge_eV": -0.16, "share_on_the_guest": 0.4}, "film's_strain_energy_eV": -0.79, "atoms_within_3.6_Å_of_the_guest_xyz": "N 1.69 -0.20 1.04; N 0.04 -2.06 -0.47; N -0.14 2.15 -0.02; B -1.45 1.66 0.31; N -2.02 0.68 -0.71; B 0.53 1.76 -1.30; B 1.64 1.18 1.51; B -1.54 0.90 -2.12; N -0.96 -1.98 1.82; B -0.36 -2.74 0.75; B -0.63 -2.18 -1.84; N -0.43 1.78 -2.41; B 1.19 -2.46 -1.36; B -3.09 -0.31 -0.37; N 1.93 2.12 -1.55; B 2.54 -0.84 1.93; N 1.06 1.50 2.85; N 2.41 2.21 0.91; B -2.43 -2.02 1.43; N 0.55 -2.21 -2.63; N -2.19 2.38 1.34; N -3.27 -0.94 0.94"}, "highest_top": {"distance_from_the_lowest_site_Å": 5.5, "film's_bonds_changed_since_then": {"made": {"B–N": 2}}, "neighbours_Å": "B 1.98, N 2.18, N 2.30, B 2.33, B 2.35, N 2.62, B 2.64, B 2.80", "guest's_Bader_charge_e": 0.3, "cell's_moment_μB": 0.0, "guest's_Hirshfeld_moment_μB": 0.03, "lowest_empty_level": {"over_the_film's_valence_edge_eV": 0.43, "share_on_the_guest": 0.47}, "film's_strain_energy_eV": -0.8, "atoms_within_3.6_Å_of_the_guest_xyz": "B 0.43 -1.93 0.05; N -0.97 -1.94 -0.23; N 0.97 -1.61 1.32; N -1.26 1.88 -0.40; B -1.98 -1.12 0.50; B 0.10 2.24 -0.72; N -1.54 0.09 -2.11; B 2.43 -0.73 -0.74; B 0.98 0.78 -2.50; B -1.80 1.94 0.95; N 1.77 -2.09 -0.73; B -1.93 1.37 -1.58; N 2.20 0.19 -1.86; N 1.06 2.72 0.29; N -1.98 -0.98 1.98; B 0.48 2.45 1.66; N 0.48 2.11 -2.14; N -3.07 -0.59 -0.30; B 0.61 -1.53 2.68; B -2.72 -0.91 -1.79; N -0.94 2.73 1.82; N 1.16 1.77 2.69; N -2.92 1.21 1.43; B -1.56 -2.82 -1.35; B -2.46 0.27 2.48; B 2.00 -2.82 0.74; N 3.49 -0.48 0.20"}, "hops": [{"top_eV": 1.19, "neighbours_at_the_top_Å": "N 1.93, N 2.04, B 2.25, N 2.44", "next_site_eV": 0.15, "neighbours_there_Å": "N 1.96, N 2.02, B 2.18, B 2.33", "guest_moves_Å": 1.6, "film's_largest_move_Å": 0.5}, {"top_eV": 1.84, "neighbours_at_the_top_Å": "N 1.98, B 2.19, B 2.38, N 2.53, N 2.53", "next_site_eV": 1.12, "neighbours_there_Å": "N 1.95, N 2.06, B 2.08, N 2.16, N 2.18", "guest_moves_Å": 3.8, "film's_largest_move_Å": 0.5, "lesser_sites_passed": 5}, {"top_eV": 2.92, "neighbours_at_the_top_Å": "N 1.93, B 2.07, B 2.12, N 2.15, N 2.31, N 2.36", "next_site_eV": 2.22, "neighbours_there_Å": "N 2.02, B 2.08, N 2.09, N 2.14, B 2.22, B 2.35, B 2.48", "guest_moves_Å": 1.9, "film's_largest_move_Å": 0.4, "lesser_sites_passed": 1}, {"top_eV": 3.22, "neighbours_at_the_top_Å": "B 1.98, N 2.18, N 2.30, B 2.33, B 2.35, N 2.62, B 2.64, B 2.80", "next_site_eV": 1.62, "neighbours_there_Å": "N 2.01, B 2.12, N 2.21, N 2.26, N 2.32, B 2.39", "guest_moves_Å": 2.2, "film's_largest_move_Å": 0.4, "lesser_sites_passed": 1}, {"top_eV": 3.11, "neighbours_at_the_top_Å": "B 2.12, N 2.12, B 2.14, N 2.23", "next_site_eV": 2.62, "neighbours_there_Å": "B 2.15, N 2.17, B 2.20, N 2.24, B 2.28, N 2.38", "guest_moves_Å": 2.4, "film's_largest_move_Å": 0.2, "lesser_sites_passed": 1}, {"top_eV": 3.02, "neighbours_at_the_top_Å": "N 2.07, B 2.13, N 2.34, N 2.34, B 2.36, B 2.40", "next_site_eV": 2.53, "neighbours_there_Å": "N 2.10, N 2.11, B 2.35", "guest_moves_Å": 1.2, "film's_largest_move_Å": 0.2}], "film's_bonds_changed_at_the_end": "none", "lasting_change_in_the_film_eV": 0.0}}}, "doubts": ["Some of these results are doubtful; see the notes after them."], "notes_on_the_results": {"doubts": ["At the lowest site in cell 1, the guest binds to or undoes a flaw of the cell's own (B with 4 bonds), which may hold some of the charge, and may be rarer in a real film."]}, "run_times": ["further relaxations at one charge, in r²SCAN at the searches' cutoff, in our DFT code, 3 runs (133 atoms): 61 to 166 s each on one H100.", "a stretch of the search for hops, in r²SCAN at the searches' cutoff, in our DFT code, 7 runs (133 atoms): 321 to 1,375 s each on one H100.", "searches for saddles and their ends with a learned potential, and not DFT, 6 runs (133 atoms): 366 to 654 s each on one shared H100.", "saddles from proposed paths, in r²SCAN at the searches' cutoff, in our DFT code, 3 runs (133 atoms): 170 to 291 s each on one H100.", "bands that could complete a lower chain, in r²SCAN at the searches' cutoff, in our DFT code, 3 runs (133 atoms): 46 to 103 s each on one H100.", "single points in r²SCAN, with the search for lower states, in our DFT code, 13 runs (132 to 133 atoms): 38 to 976 s each on 8 vCPUs (AMD EPYC 9755, Intel Xeon).", "single points in r²SCAN, then r²SCAN+rVV10, then PBEsol, with the search for lower states, in our DFT code, 8 runs (133 atoms): 180 to 1,353 s each on 8 vCPUs (AMD EPYC 9755, Intel Xeon).", "single points in HSE06, then DD-PBE0, with the search for lower states, in our DFT code, 8 runs (133 atoms): 29 to 54 s each on one H100.", "relaxations of the film with the guest taken out, in r²SCAN at the searches' cutoff, in our DFT code, 4 runs (132 atoms): 175 to 522 s each on 4 vCPUs (AMD EPYC 9755)."]}